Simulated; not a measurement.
{"formula": "CaZn2", "space_group": "Imma", "property": "relaxed structure and ground state", "method": {"name": "vdW-DF-cx", "program": "VASP 6.6.1", "in_general": "The crystal is relaxed with density functional theory in VASP, a plane-wave PAW code, using vdW-DF-cx, a nonlocal van der Waals functional, with spin. DFT starts from a learned potential's guess (PET-MAD or PET-OMat) where that lies near the starting structure, and from the starting structure too where the guess goes far. A few collinear magnetic orders are tried wherever a moment survives, and the relaxation keeps the starting symmetry unless such an order lowers it. All this is at 0 K, for perfectly ordered crystals, without zero-point energy, spin–orbit coupling or a Hubbard U. VASP gives the energies, forces and stresses, and our own optimiser moves the atoms and the cell, with the stress corrected for the finite cutoff."}, "structure": {"cell": {"a": 4.502, "b": 7.235, "c": 7.426}, "sites": [["Ca", "4e", 0, 0.25, 0.0524], ["Zn", "8h", 0, 0.0627, 0.6634]], "relaxed_in": "vdW-DF-cx", "starting_structure": "a calculated one from the Materials Project", "before_relaxation": {"space_group": "Imma", "cell": {"a": 4.549, "b": 7.343, "c": 7.431}, "sites": [["Ca", "4e", 0, 0.25, 0.0527], ["Zn", "8h", 0, 0.0642, 0.6635]]}}, "values": {"volume_Å3_per_atom": 20.16, "density_g_per_cm3": 4.69, "formation_energy_eV_per_atom": -0.313, "band_gap_eV": 0.0, "magnetic_order": "none"}, "notes_on_the_results": {"notes": ["Relaxed CaZn₂: space group Imma, 6 atoms in the primitive cell, 20.16 Å³ per atom, 4.69 g/cm³", "Neighbours: Ca has 12 Zn at 3.08 to 3.30 Å and 4 Ca at 3.70 Å. Zn has 4 Zn (3 at 2.59 and 1 at 2.71 Å) and 6 Ca at 3.08 to 3.30 Å.", "Formation energy: −0.313 eV per atom, from fcc Ca (space group Fm-3m) and hcp Zn (space group P6_3/mmc).", "Magnetism: no moments. No lower state came from starting with parallel spins.", "Band gap (vdW-DF-cx): none, so it is a metal. The density of states at the Fermi level, averaged over about 0.1 eV, is 0.49 per eV per atom."]}, "run_times": {"this_calculation": ["VASP, vdW-DF-cx single point, 4 runs (6 atoms): from 29 s (45 k-points, spin-polarised, light settings) to 90 s (360 k-points) on 16 vCPUs, summing to 3.6 min.", "The learned potential PET-OMat, finite-difference Hessian to precondition DFT's relaxation, 2 runs (6 atoms): 8 s each on 4 vCPUs (Intel Xeon).", "VASP, vdW-DF-cx relaxation, 2 runs (6 atoms): 3.3 min (160 k-points, 4 steps) and 7.7 min (360 k-points, 6 steps) on 16 vCPUs (AMD EPYC).", "VASP, vdW-DF-cx single point with band energies (6 atoms, 360 k-points, bands at 182 k-points): 99 s on 16 vCPUs (AMD EPYC).", "Together these used 4.4 vCPU-hours."]}}